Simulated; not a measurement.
{"step": "Mo(HCl)(NH)Cl3* → Mo(NH)Cl3* + HCl*", "face": "β-Mo₂N(001)", "about": "Part of a network of reactions for the thermal atomic layer deposition of Mo2N on itself. The slab was cut from the crystal at rev-vdW-DF2's lattice (a = 4.244, c = 7.987 Å), and is 10.3 Å thick, with its lowest 67% of atoms held and Mo and N outermost. In rev-vdW-DF2 it had the lowest surface energy of 12 endings with the film's own formula, of 8 low-index faces that aren't polar, each in its smallest cell. In rev-vdW-DF2's tests of this slab with Cl, CO and an adatom, a finer k-mesh than the energies' moved an energy of adsorption by up to 0.03 eV (1.3%), a wider cell (where the site was the same) by 0.01 eV (0.4%), and more held layers by 0.01 eV (0.6%), where the percentages are of those energies' mean size. In rev-vdW-DF2 3.5% of the bulk crystal's phonon modes are imaginary, down to 125i cm⁻¹, so it may distort, though this slab didn't. By that functional's static energies this ending would take up more N wherever the film is stable, so a lone fragment here binds to a face that would probably be partly covered. Vibrations are taken on a rigid slab, so by the reduced mass the stretch of a bond to one of its N, other than H's, can be a quarter or more too low. The film is taken to be this form of the crystal, though it may grow in another, or be amorphous.", "method": "Plane-wave PAW DFT in our DFT code. rev-vdW-DF2 made the structures and vibrations, from starts that learned potentials proposed, and r²SCAN+rVV10, optB88-vdW and RPBE are single points on those structures. optB88-vdW is close kin to rev-vdW-DF2, so their agreement shows little, and RPBE has no dispersion, so it binds large fragments too weakly. A star marks what is adsorbed. Each fragment is alone in its cell on a clean face, where a film that grows is crowded and rough. Energies are electronic, with no zero-point energy unless they say so. The slab is Mo72N36, with its lowest 72 atoms held, in a cell of 1.08 nm² by 30 Å, with a dipole correction. Its k-mesh is 2×2 shifted for structures and 3×3 shifted for energies, which are extrapolated from a Gaussian smearing of 0.2 eV. Each energy had a search for lower electronic states. rev-vdW-DF2's also tested for a magnet, and the other methods have spin only where it found one. Wavenumbers are with the slab held still, so by the reduced mass the stretch of a bond to one of its atoms is too low, by up to about half where that atom is much the lighter. Reactants and products are each at their lowest found, and apart, from runs that aren't among those timed here. Atoms count as bonded within 1.22 times the sum of their covalent radii plus 0.1 Å, and hollows of different stacking aren't told apart.", "search": "The learned potential PET-MAD began 18 scans and 40 guesses with the bonds half made, and refined the lowest, which it also tried at 24 other places. Another learned potential climbed from 32 copies of the lowest tops. DFT tried 2 of the lowest paths, and a lower one may exist. Moves between sites and conformers are taken to be faster than the step. One calculator jumped between all these structures, which is the likely cause of any warning on its trajectory's energy.", "known_errors": ["Against 15 barriers of small molecules on Ru, Rh, Ir and NiAl, derived from measurements (three are those of functionals that match molecular beams, one of them RPBE), the mean absolute error was 0.41 eV (46% of the mean size) in rev-vdW-DF2, 0.50 (55%) in r²SCAN+rVV10, 0.35 (39%) in optB88-vdW and 0.16 (18%) in RPBE. On average rev-vdW-DF2 put the 7 from the gas 0.56 eV (77%) too low, the 5 splittings on the surface 0.29 eV (31%) too low and the 3 recombinations 0.28 eV (22%) too high. In rev-vdW-DF2, 29 differences between them of over 0.2 eV (0.87 on average) were 58% off, and 86% had the right sign. So rev-vdW-DF2 missed our pass mark (0.2 eV and 25%, with differences under 50% off and 85% right in sign). RPBE met it. Trends between faces are barely tested. No measured case had a halogen, a precursor or a large ligand, or was on Mo or a silicide.", "In all 26 whole reactions that were checked against tabulated enthalpies (of metal halides, carbonyls and RuO₄), all four methods put the way from the gaseous precursor to the film too far uphill, by a mean 1.6 to 1.9 eV a molecule (47% to 57% of the mean size). Their spread doesn't show this error, and how it's shared among the steps is unknown.", "A random 162 steps were searched again on PET-MAD alone, about three times as hard and from another seed. In rev-vdW-DF2 its top was over 0.1 eV lower (about 14% of a typical barrier) in 24, and that much higher in 11. Only 10 of the lower ones were converged saddles that lead to the products, and those were at most 0.5 eV lower.", "As a test of the program alone, VASP made r²SCAN+rVV10 single points on the same structures for 1099 steps of smaller fragments without spin. Its barriers differed from our DFT code's by a mean 0.004 eV (0.6% of their mean size), and by at most 0.03."], "outcome": "On the lowest proposed path DFT couldn't converge this step's saddle, so the barrier is only an estimate, which may be too high or too low. The top is no stationary point: DFT relaxed it with its reacting coordinates held where PET-MAD's path was highest, and with springs on any other bond within the adsorbate that was about to part. ", "reaction_energy_eV": {"rev-vdW-DF2": -0.04, "r²SCAN+rVV10": -0.01, "optB88-vdW": -0.04, "RPBE": 0.06, "range": "0.10 eV, of values near zero (0.03 eV without RPBE)", "signs": "differ, but only by RPBE's"}, "in_rev-vdW-DF2": {"apart": {"Mo(HCl)(NH)Cl3*": "Mo to 4 Mo; Cl to 1 Mo (×3); N to 1 Mo", "Mo(NH)Cl3*": "Mo to 4 Mo; Cl to 1 Mo (×3); N to 1 Mo", "HCl*": "Cl to 1 Mo"}, "at_the_top": {"bonds_to_the_slab_Å": {"Mo1–Mo(s)": [2.78, 2.94, 2.94, 2.96], "Cl4–Mo(s)": [2.48], "Cl5–Mo(s)": [2.5], "Cl6–Mo(s)": [2.48], "N7–Mo(s)": [2.01]}, "own_bonds_Å": {"Cl2–H3": 1.3, "Mo1–Cl4": 2.41, "Mo1–Cl5": 2.44, "Mo1–Cl6": 2.5, "Mo1–N7": 1.87, "N7–H8": 1.03}, "bader_charge_e": -1.28, "bader_charges_e": {"Mo1": 1.18, "Cl2": -0.3, "H3": 0.29, "Cl4": -0.55, "Cl5": -0.58, "Cl6": -0.59, "N7": -1.12}, "work_function_eV": {"clean": 4.15, "with_it": 4.4}, "d_band_centre_of_the_bonded_atoms_when_clean_eV": -0.3, "largest_move_of_a_slab_atom_Å": 0.15, "wavenumbers_cm-1": "27i 41 61 70 85 101 146 152 179 188 197 205 220 247 265 275 287 303 489 538 697 779 2718 3360", "structure_Å": "Mo1 0.00 0.00 1.83; Cl2 0.29 -1.68 5.13; H3 -0.59 -2.11 4.27; Cl4 1.61 1.76 2.21; Cl5 -1.81 -1.59 2.22; Cl6 -1.74 1.74 2.27; N7 1.31 -1.34 1.87; H8 1.76 -1.81 2.67; Mo(s) 1.41 1.53 -0.25; Mo(s) -1.55 -1.42 -0.25; Mo(s) -1.52 1.51 -0.19; Mo(s) 1.37 -1.40 -0.14"}}, "doubts": ["Some of these results are doubtful; see the notes after them."], "notes_on_the_results": {"doubts": ["Mo(NH)Cl3* had the program's warning on its electronic state: density in vacuum."]}, "run_times": ["a search for a fragment's poses with the learned potential PET-MAD (116 atoms): 1,137 s on 16 vCPUs (AMD EPYC).", "a search for a step's saddles with the learned potential PET-MAD (116 atoms): 1,735 s on 16 vCPUs (Intel Xeon).", "rev-vdW-DF2 search for a saddle and its ends in our DFT code, with the learned potential PET-MAD choosing the steps, 2 runs (116 atoms): 1,025 to 10,141 s each on 16 vCPUs (Intel Xeon).", "rev-vdW-DF2 relaxation of a slab in our DFT code (108 atoms): 56 s on 16 vCPUs (AMD EPYC).", "rev-vdW-DF2 single point on a slab in our DFT code, with a search for lower electronic states, 3 runs (108 to 116 atoms): 44 to 1,328 s each on 16 vCPUs (AMD EPYC, Intel Xeon).", "r²SCAN+rVV10 single point on a slab in our DFT code, with a search for lower electronic states, 2 runs (108 to 116 atoms): 206 to 519 s each on 16 vCPUs (AMD EPYC, Intel Xeon).", "optB88-vdW single point on a slab in our DFT code, with a search for lower electronic states, 2 runs (108 to 116 atoms): 107 to 212 s each on 16 vCPUs (Intel Xeon).", "RPBE single point on a slab in our DFT code, with a search for lower electronic states, 2 runs (108 to 116 atoms): 61 to 85 s each on 16 vCPUs (AMD EPYC).", "searches for saddles and their ends with a learned potential, and not DFT (116 atoms): 33 s on one shared H100.", "rev-vdW-DF2 force constants of an adsorbate by finite differences in our DFT code, 2 runs (116 atoms): 633 to 2,374 s each on 16 vCPUs (Intel Xeon)."]}